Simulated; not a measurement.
{"formula": "Sb2Se3", "space_group": "Pnma", "property": "point defect", "of": {"defect": "Al on Sb's site", "site": ["Sb", "4c", 0.2453, 0.25, 0.442]}, "method": {"name": "r²SCAN+rVV10 supercell at one k-point, searched from several starting structures in PBEsol, corrected for its size, and set against HSE06's band edges", "program": "VASP 6.6.1, with our DFT code for the band edges and the permittivity, and pydefect 0.10.1 for the correction", "known_error": "This sort of defect wasn't checked systematically, but donors' levels deeper than 0.1 eV were 0.4 eV from measured ones on average, and anion vacancies' 0.6 eV, and localised holes were up to 0.8 eV too deep; formation energies were 0.5 eV off for Schottky and Frenkel pairs, nearly all in halides, and a like calculation of neutral oxygen vacancies was 0.8 eV off."}, "notes": ["Charges from 0 to −2 were calculated, in a supercell of 60 atoms whose images lie 11.5 Å apart. There, at one mean-value k-point, away from Γ, VASP relaxed eleven defect structures with PBEsol, and then, with r²SCAN+rVV10, the best at each charge that the defect held. A relaxation stops, often at its first step in the second functional, once it is predicted to gain under 4 meV more in the first or 8 meV in the second, and that gain is counted. One that runs out of steps may have up to 50 meV left. The size correction (after Kumagai and Oba) uses a static permittivity of 11.5 to 16.3 by axis.", "The remaining notes are on the crystal's structure and ground state.", "A crystal with this formula and space group has been made, but this one began from another, predicted structure, and needn't have the same arrangement of atoms.", "Without spin–orbit coupling, a narrow gap in r²SCAN+rVV10 of a compound of Sb, Te, Hg or Tl can be too wide as well as too narrow."], "caution": "Some of these results are doubtful; see the notes after them.", "values": {"host_band_gap_eV": 0.89, "stable_charges": [0, -1, -2], "further_charges_may_be_stable": true, "transition_levels": [{"charges": "0/-1", "above_valence_band_eV": 0.86, "below_conduction_band_eV": 0.03}, {"charges": "-1/-2", "above_valence_band_eV": 0.86, "below_conduction_band_eV": 0.03, "kind": "hole localised at the defect"}], "formation_energy_with_fermi_level_at_valence_band_top_eV": {"0": 1.01, "-1": 1.87, "-2": 2.72}, "formation_energy_with_fermi_level_in_mid_gap_eV": 1.01, "growth_for_these_energies": {"favours_the_defect": "most", "chemical_potentials_from_elements_at_0_K_eV": {"Al": -2.15, "Sb": -0.2}, "in_equilibrium_with": ["the phases into which the crystal would decompose, in its place", "solid SbSe₂ (structure by analogy)", "solid Sb₈Se₉ (structure by analogy)", "solid Al₂SbSe₄ (structure by analogy)"]}, "unpaired_electrons": {"0": 0, "-1": 1, "-2": 0}}, "structure": {"cell": {"a": 12.557, "b": 3.818, "c": 12.446}, "sites": [["Sb", "4c", 0.0339, 0.25, 0.2383], ["Sb", "4c", 0.2453, 0.25, 0.442], ["Se", "4c", 0.1109, 0.25, 0.961], ["Se", "4c", 0.2403, 0.25, 0.2336], ["Se", "4c", 0.485, 0.25, 0.8837]], "relaxed_in": "r²SCAN+rVV10", "starting_structure": "a calculated one from the Alexandria database"}, "ground_state": {"method": "r²SCAN+rVV10", "program": "our DFT code", "energy_above_hull_meV_per_atom": 67, "magnetic_order": "none"}, "notes_on_the_results": {"notes": ["The perfect crystal gains by a distortion that a defect or a carrier set off in another calculation, so it is probably unstable at 0 K, and these numbers are for the undistorted form.", "Aligned by the mean electrostatic potential, HSE06's valence-band top lies 0.15 eV below r²SCAN+rVV10's, and its conduction-band bottom 0.17 eV above r²SCAN+rVV10's, whose gap is 0.56 eV with the supercell's settings. These values leave out spin–orbit coupling, which narrows the ground state's gap by 0.07 eV. Unless it is said below, a deep level stays put while those edges move, so its depth changes by that edge's shift.", "At the level (−1/−2) the hole is localised on and around one Sb (one with 3 Se neighbours). Its energy is taken from the orbital that it empties, in the distorted cell with that orbital filled, since r²SCAN would spread it out, and moves with the valence-band top from r²SCAN to HSE06. In our tests holes that spread this far over their neighbours came out 0.2 to 0.3 eV too deep in a cell of the usual size.", "At a charge of −2, it has 4 Se at 2.39 Å, where Sb had 3 Se at 2.59 to 2.64 Å, and lies 0.8 Å off the site, and one Se atom has moved 1.4 Å towards the defect's site. At a charge of 0, it has 4 Se at 2.38 to 2.55 Å, where Sb had 3 Se at 2.59 to 2.64 Å, and lies 0.9 Å off the site, and 2 Se atoms have moved 0.8 to 0.9 Å towards the defect's site. At a charge of −1 the defect has the localised hole. 32% of its orbital is on one Sb, with 29% in all on two Se and 7% on another Sb, up to 5.6 Å away. The first Sb's 3 bonds to Se, of 2.59 to 3.16 Å, change by between −0.03 and +0.09 Å. Two other bonds of 3.00 to 3.26 Å, each between one Sb and one Se, shorten by between 0.27 and 0.56 Å. Farther out, one Sb at 2.88 Å moves most, by 0.49 Å.", "These energies put the crystal 17 meV per atom above its competing phases of other formulas, which is within the functional's error, so it is taken as level with them, which narrows the chemical potentials' range or fixes them.", "It didn't settle on every site, so a lower one may have been missed. No run was made at a positive charge, since the search stops where PBEsol shows no level of the defect's own for more holes, so such a state isn't ruled out.", "The level (0/−1) lies so near the conduction-band bottom that the charge −1 may not be stable. The level (−1/−2) lies so near the conduction-band bottom that the charge −2 may not be stable. The charge −1 is stable by only 0.01 eV, which is within this method's error, so it may not be stable at all. Only the nearest neighbours are listed, so longer bonds may be left out.", "The remaining notes are on the crystal's structure and ground state.", "The crystal lies 67 meV per atom above another structure of this formula, a measured one (COD 1537807) in space group Pnma too but with its atoms arranged differently."]}, "run_times": {"this_property": ["Our DFT code, r²SCAN single point (20 atoms, 20 k-points): 20 s on 4 vCPUs (AMD EPYC).", "Our DFT code, r²SCAN single point (20 atoms, 90 k-points): 13 s on 16 vCPUs (AMD EPYC).", "Our DFT code, r²SCAN single point with band energies (20 atoms, 40 k-points, bands at 74 k-points): 32 s on 16 vCPUs (AMD EPYC).", "Our DFT code, r²SCAN single point with band energies, 2 runs (20 atoms, bands at 4 k-points): 17 s (32 k-points) and 30 s (40 k-points) on 4 vCPUs (AMD EPYC).", "Our DFT code, HSE06 single point with band energies (20 atoms, 32 k-points, bands at 1 k-point): 3.0 min on 32 vCPUs (AMD EPYC).", "Our DFT code, r²SCAN DFPT Γ-point phonons, permittivity and Born charges with their ground state (20 atoms, 90 k-points, further k-points of its own for the field's response): 4.6 min on 16 vCPUs (Intel Xeon).", "pydefect, finite-size charge corrections, 17 runs: 2 to 4 s each on 4 vCPUs (Intel Xeon), summing to 45 s.", "Its runs, timed or not, include those on the perfect crystal, and any on an element, but not those behind its hull of competing phases."]}}